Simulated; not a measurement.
{"material": "AlN with Ca on 8.33% of the cation sites and V on 4.17% of the cation sites, stress-free", "series": ["AlN with 4 X on cation sites and 2 V on cation sites, in a cell of 48 formula units, stress-free: the element X changes", "AlN with 4 Ca on cation sites and 2 X on cation sites, in a cell of 48 formula units, stress-free: the element X changes", "AlN with 2n Ca on cation sites and n V on cation sites, in a cell of 48 formula units, stress-free: the number n changes"], "method": "Plane-wave PAW DFT in our DFT code, with static nuclei, in a neutral periodic cell of 48 formula units, Al42Ca4V2N48. Structures were searched with the learned potential PET-MAD, which also proposed the steps, and relaxed on r²SCAN+rVV10's forces at the k-point (¼, ¼, ¼). Values in r²SCAN, PBEsol and LDA are each relaxed again in that functional, on its own lattice, and HSE06's are single points on the r²SCAN+rVV10 structures. Energies, gaps and charges are taken on four k-points that include Γ, after a search for lower electronic states, which also tries spin in the main method, and in the others if the gap is narrow. A gap is between the last filled and the first empty level there, a defect's included. The smooth cutoff is centred at 570 eV, or 510 eV in HSE06. The cell's size and c/a are free, and it keeps its hexagonal shape. The cations are in one fixed quasi-random arrangement. Coordinations are Hoppe's effective ones, with their weighted bond lengths. The dopants' and vacancies' sites aren't searched again in the reversed state, so it can differ in energy. Uniform reversal is a climbing elastic band on which the columns of atoms along c are held in step. The atoms are otherwise free. A barrier is its top over the starting state. That top wasn't tested for a second unstable direction, so a lower way may lie beside it. The polarisation is half the charge that a reversal moves along c, by Berry phases. Those phases, and the images' and the reversed state's energies, are at (¼, ¼, ¼). The steepest slope is the field along c at which the band's own path would run downhill throughout. Nothing is relaxed in a field, so it only estimates the intrinsic coercive field. Real films switch by nuclei and moving walls, at lower fields. The free path holds no atoms, and its barrier depends on the cell's size. It was searched with PET-MAD, on which its way between the saddles rests. The other methods have only the saddle that is highest in the main one.", "known_errors": ["The checks against measurements give mean differences, for r²SCAN+rVV10 unless another method is named. Our marks were set beforehand. A value's is in brackets, and changes between compositions or stresses have to be within 50% of their size, with 80% going the right way.", "The polarisation, against the remanent one of AlScN, AlBN, AlYN, AlGdN, GaScN and ZnMgO films: 7% off on 15 values (mark 10%); the changes are 37% off; 6 of 6 go the right way. This met our marks.", "The steepest slope of a uniform reversal's energy against its polarisation, in stress-free cells, against alloy films' coercive fields: 4.0 times as large on 9 values (mark 50%). This missed our marks. In clamped AlScN it's 6 times. Films switch by nuclei and moving walls.", "That slope's relative changes, against those of coercive fields: the changes are 39% off; 12 of 14 go the right way. This met our marks.", "Barriers have no measured values. Other dopants weren't checked, nor the effects of vacancies.", "VASP's r²SCAN+rVV10 differs by 1% on 6 barriers (of 228 meV per formula unit on average).", "In undoped crystals, on 24 barriers (of 409 meV per formula unit on average), the differences from the RPA are 3% for r²SCAN+rVV10, 4% for r²SCAN, 8% for PBEsol, 4% for LDA and 2% for HSE06.", "The free path is searched twice, the second time harder, and the lower sound one is kept. ", "Our DFT code warns that the Berry phases' mesh is coarse, but 2×2×4 k-points changed 7 polarisations by 0.2% at most.", "Another quasi-random arrangement of the dopants changed 12 uniform barriers by 4% on average, and 19 meV per formula unit at most."], "starting_state": {"r²SCAN+rVV10": {"a_A": 3.165, "c_A": 5.021, "c_over_a": 1.587, "mean_u": 0.384, "least_and_most_buckling_of_a_column_A": [0.39, 0.66], "volume_per_cation_site_A3": 21.77, "by_element": {"Al": {"coordination": 3.9, "bond_A": 1.896, "bader_charge_e": 2.5}, "Ca": {"coordination": 4.0, "bond_A": 2.234, "bader_charge_e": 1.43}, "V": {"coordination": 3.7, "bond_A": 1.812, "bader_charge_e": 2.0}, "N": {"coordination": 3.7, "bond_A": 1.895, "bader_charge_e": -2.38}}}, "gap_eV": {"r²SCAN+rVV10": 1.39, "HSE06": 2.43}}, "uniform_reversal": {"by the layered hexagonal structure": {"motion": "Each buckled layer flattens, and buckles the other way.", "barrier_meV_per_formula_unit": {"r²SCAN+rVV10": 188.3, "r²SCAN": 198.0, "PBEsol": 152.2, "LDA": 148.1, "HSE06": 190.0}, "polarisation_uC_per_cm2": {"r²SCAN+rVV10": 126.9, "r²SCAN": 126.6, "PBEsol": 125.7, "LDA": 127.6}, "steepest_slope_as_a_field_there_and_back_MV_per_cm": {"r²SCAN+rVV10": [25.9, 25.6], "r²SCAN": [27.0, 26.5], "PBEsol": [21.7, 21.6], "LDA": [21.7, 21.6]}, "reversed_state's_energy_meV_per_formula_unit": {"r²SCAN+rVV10": 4.2, "r²SCAN": 4.3, "PBEsol": 3.4, "LDA": 3.4}, "r²SCAN+rVV10": {"anions'_mean_travel_against_the_cations_A": 1.156, "effective_charge_of_an_anion_over_that_travel_e": -2.98, "images": {"charge_switched_uC_per_cm2": [0.0, 7.3, 19.9, 38.9, 66.5, 102.9, 128.3, 153.7, 189.0, 215.5, 234.2, 246.5, 253.7], "energy_meV_per_formula_unit": [0.0, 13.3, 56.0, 116.7, 169.7, 188.0, 186.7, 188.4, 170.2, 118.9, 59.6, 17.9, 4.2], "largest_force_left_eV_per_A": 0.08}}, "top": {"r²SCAN+rVV10": {"a_A": 3.33, "c_A": 4.283, "c_over_a": 1.286, "mean_u": 0.5218, "least_and_most_buckling_of_a_column_A": [-0.12, -0.01], "volume_per_cation_site_A3": 20.56, "by_element": {"Al": {"coordination": 4.4, "bond_A": 1.94, "bader_charge_e": 2.52}, "Ca": {"coordination": 4.9, "bond_A": 2.236, "bader_charge_e": 1.4}, "V": {"coordination": 3.7, "bond_A": 1.844, "bader_charge_e": 2.0}, "N": {"coordination": 4.2, "bond_A": 1.941, "bader_charge_e": -2.4}}}, "gap_eV": {"r²SCAN+rVV10": 0.78, "HSE06": 1.68}}}}, "lowest_free_path_found": {"search": "PET-MAD relaxed 10 paths, towards 1 reversed state. The one that was kept, by its r²SCAN+rVV10 top, began as the route by the layered hexagonal structure, taken by single columns. It has 20 high summits in PET-MAD, of which r²SCAN+rVV10 refined 1.", "barrier_meV_per_formula_unit": {"r²SCAN+rVV10": 66.1, "r²SCAN": 62.6, "PBEsol": 65.6, "LDA": 68.6, "HSE06": 64.1}, "r²SCAN+rVV10": {"barrier_eV_per_cell": 3.17, "barrier_over_the_lowest_uniform_one": 0.35, "columns_at_the_top": {"under a fifth of the way": 15, "on their way": 1, "over four fifths of the way": 8}}, "top": {"r²SCAN+rVV10": {"a_A": 3.169, "c_A": 5.099, "c_over_a": 1.609, "mean_u": 0.4623, "least_and_most_buckling_of_a_column_A": [-0.69, 0.7], "volume_per_cation_site_A3": 22.18, "by_element": {"Al": {"coordination": 3.9, "bond_A": 1.891, "bader_charge_e": 2.5}, "Ca": {"coordination": 4.0, "bond_A": 2.251, "bader_charge_e": 1.44}, "V": {"coordination": 3.4, "bond_A": 1.792, "bader_charge_e": 1.99}, "N": {"coordination": 3.7, "bond_A": 1.89, "bader_charge_e": -2.39}}}, "gap_eV": {"r²SCAN+rVV10": 1.22, "HSE06": 2.29}}}, "changes": {"from": "AlN, stress-free", "the barrier to uniform reversal by the layered hexagonal structure, in meV per formula unit": {"r²SCAN+rVV10": -37.9, "r²SCAN": -36.8, "PBEsol": -42.3, "LDA": -46.0, "HSE06": -33.6, "methods_agree_on_the_sign": "yes"}, "the barrier on the lowest free path found, in meV per formula unit": {"r²SCAN+rVV10": -28.9, "r²SCAN": -28.8, "PBEsol": -26.9, "LDA": -27.4, "HSE06": -27.9, "methods_agree_on_the_sign": "yes"}, "the polarisation that reverses by the layered hexagonal structure, in μC/cm²": {"r²SCAN+rVV10": -8.1, "r²SCAN": -8.1, "PBEsol": -8.1, "LDA": -8.4, "methods_agree_on_the_sign": "yes"}}, "r²SCAN+rVV10_structure_at_the_top_by_the_layered_hexagonal_structure": {"cell_A": [[9.989, 0.0, 0.0], [0.0, 11.534, 0.0], [0.0, 0.0, 8.565]], "fractional_positions": {"Al": "0.9991 0.0001 0.9673; 0.1674 0.2487 0.9664; 0.0022 0.1622 0.2125; 0.1639 0.4157 0.2109; 0.9970 0.9990 0.4639; 0.1629 0.2507 0.4638; 0.0022 0.1648 0.7179; 0.1499 0.4135 0.7187; 0.9981 0.5002 0.9692; 0.1645 0.7527 0.9771; 0.0023 0.6663 0.2119; 0.1665 0.9183 0.2108; 0.9957 0.4993 0.4606; 0.1590 0.7523 0.4551; 0.9973 0.6630 0.7193; 0.1621 0.9193 0.7207; 0.3334 0.0009 0.9659; 0.5043 0.2432 0.9684; 0.3337 0.1697 0.2116; 0.4977 0.4142 0.2128; 0.5102 0.2467 0.4576; 0.3342 0.1666 0.7167; 0.3297 0.5039 0.9774; 0.5022 0.7536 0.9576; 0.3327 0.6688 0.2133; 0.5013 0.9191 0.2130; 0.5057 0.7538 0.4770; 0.5042 0.9213 0.7176; 0.6710 0.9970 0.9674; 0.8343 0.2455 0.9625; 0.6707 0.1585 0.2120; 0.6734 0.9969 0.4628; 0.8358 0.2437 0.4680; 0.6700 0.1592 0.7171; 0.8368 0.4151 0.7166; 0.6673 0.5034 0.9428; 0.8365 0.7531 0.9616; 0.8357 0.9173 0.2160; 0.6746 0.5029 0.4866; 0.8380 0.7522 0.4703; 0.6732 0.6733 0.7129; 0.8367 0.9182 0.7148", "Ca": "0.3318 0.0014 0.4674; 0.4899 0.4120 0.7115; 0.3323 0.4971 0.4656; 0.8223 0.4132 0.2177", "V": "0.3218 0.6750 0.7199; 0.6617 0.6727 0.2178", "N": "0.0028 0.9972 0.2223; 0.1645 0.2506 0.2209; 0.0040 0.1611 0.4798; 0.1419 0.4075 0.4834; 0.9976 0.0001 0.7324; 0.1674 0.2490 0.7323; 0.0013 0.1652 0.9741; 0.1656 0.4161 0.9711; 0.0142 0.5089 0.2204; 0.1677 0.7510 0.2220; 0.0001 0.6650 0.4790; 0.1426 0.9058 0.4840; 0.9960 0.5028 0.7352; 0.1634 0.7490 0.7346; 0.9994 0.6699 0.9754; 0.1636 0.9150 0.9725; 0.3334 0.9987 0.2079; 0.5058 0.2452 0.2141; 0.3355 0.1929 0.4744; 0.5308 0.4073 0.4506; 0.3319 0.9976 0.7409; 0.5045 0.2263 0.7347; 0.3324 0.1678 0.9792; 0.5030 0.4202 0.9865; 0.3294 0.5038 0.2077; 0.4991 0.7500 0.2279; 0.3325 0.6924 0.4868; 0.5230 0.9091 0.4807; 0.3006 0.5254 0.7382; 0.5018 0.7488 0.7285; 0.3360 0.6756 0.9744; 0.5037 0.9149 0.9747; 0.6677 0.9939 0.2221; 0.8360 0.2262 0.2311; 0.6697 0.1589 0.4762; 0.8343 0.4161 0.4896; 0.6733 0.9948 0.7317; 0.8349 0.2460 0.7230; 0.6723 0.1610 0.9765; 0.8285 0.4147 0.9599; 0.6414 0.5283 0.2272; 0.8348 0.7471 0.2285; 0.6706 0.6710 0.4765; 0.8359 0.9157 0.4722; 0.6812 0.5145 0.7232; 0.8368 0.7535 0.7256; 0.6688 0.6726 0.9780; 0.8361 0.9141 0.9818"}}, "run_times": ["one route's r²SCAN+rVV10 relaxations and elastic bands in our DFT code, with starts and steps from PET-MAD (96 atoms): 772 s on 8 vCPUs (AMD EPYC).", "a search for paths with PET-MAD, and its r²SCAN+rVV10 saddles in our DFT code, 2 runs (96 atoms): 2,037 to 5,403 s each on 16 vCPUs (AMD EPYC, Intel Xeon).", "r²SCAN+rVV10 single points in our DFT code, with a search for lower electronic states and Bader charges (96 atoms): 1,094 s on 8 vCPUs (Intel Xeon).", "the phases, bands and saddle relaxed again in r²SCAN, in our DFT code, with steps from PET-MAD (96 atoms): 500 s on 8 vCPUs (AMD EPYC).", "r²SCAN single points in our DFT code, with a search for lower electronic states (96 atoms): 721 s on 8 vCPUs (Intel Xeon).", "the phases, bands and saddle relaxed again in PBEsol, in our DFT code, with steps from PET-MAD (96 atoms): 338 s on 8 vCPUs (Intel Xeon).", "PBEsol single points in our DFT code, with a search for lower electronic states (96 atoms): 262 s on 8 vCPUs (Intel Xeon).", "the phases, bands and saddle relaxed again in LDA, in our DFT code, with steps from PET-MAD (96 atoms): 316 s on 8 vCPUs (AMD EPYC).", "LDA single points in our DFT code, with a search for lower electronic states (96 atoms): 228 s on 8 vCPUs (AMD EPYC).", "HSE06 single points in our DFT code, with a search for lower electronic states (96 atoms): 2,424 s on 16 vCPUs (AMD EPYC).", "r²SCAN+rVV10 single points in our DFT code, with a search for lower electronic states and Berry phases (96 atoms): 389 s on 8 vCPUs (Intel Xeon).", "r²SCAN single points in our DFT code, with a search for lower electronic states and Berry phases (96 atoms): 600 s on 8 vCPUs (Intel Xeon).", "PBEsol single points in our DFT code, with a search for lower electronic states and Berry phases (96 atoms): 107 s on 8 vCPUs (Intel Xeon).", "LDA single points in our DFT code, with a search for lower electronic states and Berry phases (96 atoms): 284 s on 8 vCPUs (Intel Xeon)."]}